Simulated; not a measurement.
{"material": "amorphous SiO₂/largely crystalline HfO₂ with an oxide layer of 75% Ca and 25% Mg", "family": "dipole layers between amorphous silica and largely crystalline hafnia", "design": {"dopant": "Ca", "codopant": "Mg", "share": 25}, "added_cations_1e14_per_cm2": {"Ca": 5.44, "Mg": 1.81}, "method": "Learned potentials made this structure. NEP89 quenched the two films, and PET-MAD relaxed them, and then, with every mass set to 25 u, melted the middle of the stack at 5000 K, held it at 3200 K for 4.5 ps, cooled it to 1400 K in 9 ps and then to 100 K, and relaxed it. r²SCAN at 500 eV (PAW, Γ point, dipole correction) then relaxed it for up to 12 steps, towards 0.12 eV/Å. Atoms tagged 0 stayed where the potentials put them, and those tagged 2 moved as one body. The undoped stacks' and crystalline oxides' values were calculated beforehand in the DFT code, with the same PAW files. A threshold shift is the vacuum step of a blank, which is the same stack with a layer of HfO₂, less this stack's.", "check_against_measurements": "This method missed its check: for six elements, differences between mean shifts were 0.32 V off, where 0.25 was allowed and predicting no change gives 0.44. That supports a large change's direction, and not its size. The other quantities are unchecked. No measured shift was compared for Ca.", "limits": "There is no silicon channel, gate metal or fixed charge, and the layer was put at the interface by hand. The potentials have no explicit long-range electrostatics. PET-MAD's energies favour large dipoles more than r²SCAN's do, so it probably exaggerates differences between layers. The slab's free faces can set its gap. The melt's height is fixed by an assumed volume for each oxide, which the added thickness mostly repeats.", "note": "This is one small glass. Its step scatters from glass to glass by 0.6 to 1.2 V, depending on the layer, so only the mean of many is a prediction. A state's shares are as the DFT code divides it among the atoms, and another division would give other shares.", "zero_of_the_shifts": "The blank only adds HfO₂ to HfO₂, which should shift nothing, yet its vacuum step lies 0.26 ± 0.05 V from that of the stack with no layer, for an unknown cause. So the zero of these shifts is unsure by about that much, and those from the blank were mostly more negative than the measured ones.", "threshold_shift_of_all_cells_V": {"mean": -0.756, "standard_error": 0.079, "cells": 127, "mean_from_the_stack_with_no_layer": -0.495}, "r2SCAN": {"vacuum_step_hafnia_less_silica_eV": -0.065, "slab_gap_eV": 4.093, "highest_filled_state_shares": {"O": 0.95, "Si": 0.0, "Hf": 0.04, "Ca": 0.0, "Mg": 0.0}, "lowest_empty_state_shares": {"O": 0.68, "Si": 0.16, "Hf": 0.06, "Ca": 0.09, "Mg": 0.02}, "threshold_shift_V": -1.631, "largest_force_left_eV_per_angstrom": 0.116, "dopants": {"Ca": {"effective_coordination_number": 5.19, "oxygen_bond_angstrom": 2.376, "share_of_its_oxygens_on_Si": 0.38, "share_of_its_oxygens_on_Hf": 0.72}, "Mg": {"effective_coordination_number": 3.9, "oxygen_bond_angstrom": 2.045, "share_of_its_oxygens_on_Si": 0.44, "share_of_its_oxygens_on_Hf": 0.78}}, "Si_O_Si_bridges": 44, "oxygens_on_one_Si": 8, "O_O_bonds": 0}, "structure_from_the_learned_potentials": {"cell_angstrom": [10.5, 10.5, 29.0], "elements": "O O O O O Si Si O O O O O O O Si O O Si O O O Si Si Si Si O O Si O O O Si O Si O O O O O O O Si O O O Si O Si O O Si Si O O Si O Si O O Si Si O O O Si O Si O O Si O Si O O O O Hf Hf O Hf Hf O O O O O O O O Hf O O Hf Hf O Hf O Hf Hf O O O Hf O Hf Hf O Hf O Hf O O O O Hf O Hf Hf O Hf O Hf O Hf O O O O O O O O O O O O O O O Hf Hf Hf O O Ca O O Mg Ca Ca O O O O Ca Ca O Ca O Mg", "tags": "0001000011000001111000010111010011111001001001101011111011010011100111102112122122111112222121222111112112221121221212221112111222121122212121121111111111111111", "positions_angstrom": [[8.595, 2.858, 5.497], [7.49, 2.323, 7.807], [4.572, 2.184, 8.091], [1.808, 5.931, 12.534], [8.938, 7.068, 8.748], [7.246, 3.088, 6.398], [4.482, 1.883, 6.502], [7.182, 4.684, 6.68], [5.528, 3.327, 14.361], [2.422, 9.444, 10.824], [0.291, 10.341, 8.161], [3.583, 8.041, 6.045], [9.866, 8.601, 6.455], [5.073, 6.066, 6.609], [10.054, 2.414, 6.099], [10.175, 4.563, 11.85], [2.06, 0.823, 12.882], [4.327, 1.701, 9.582], [3.48, 3.245, 12.629], [5.875, 2.416, 5.818], [7.478, 7.368, 6.647], [3.532, 6.531, 6.649], [8.811, 2.454, 8.729], [5.003, 9.937, 13.567], [6.568, 6.095, 7.184], [8.78, 3.639, 9.789], [4.762, 0.127, 9.894], [1.567, 1.47, 14.323], [2.935, 6.519, 8.17], [3.318, 4.712, 10.23], [10.207, 0.818, 5.761], [3.209, 9.513, 6.633], [7.755, 3.549, 12.365], [10.01, 8.628, 11.891], [0.804, 9.06, 12.826], [3.543, 1.472, 18.174], [8.963, 1.129, 9.649], [2.65, 5.409, 5.835], [6.499, 6.269, 8.805], [4.964, 2.756, 10.613], [4.184, 0.282, 6.257], [2.167, 3.931, 6.376], [1.033, 5.77, 9.881], [8.343, 9.506, 8.274], [10.048, 2.59, 7.709], [7.682, 6.766, 9.811], [4.894, 1.055, 13.456], [9.527, 10.202, 9.171], [7.958, 5.687, 10.962], [0.786, 3.398, 5.673], [4.235, 4.02, 11.371], [2.199, 9.802, 12.393], [9.979, 9.49, 10.539], [2.714, 1.261, 9.598], [0.644, 5.832, 11.455], [2.064, 4.099, 8.011], [3.189, 10.175, 9.597], [3.584, 9.206, 13.074], [1.741, 9.798, 6.037], [8.662, 4.262, 11.271], [8.673, 8.107, 7.479], [3.147, 9.31, 8.235], [10.154, 7.107, 11.511], [6.402, 7.215, 13.293], [7.115, 8.321, 12.356], [3.262, 2.797, 5.972], [2.335, 5.307, 9.081], [7.204, 8.025, 10.742], [7.382, 0.208, 19.046], [4.241, 2.509, 13.865], [8.653, 8.833, 12.772], [0.245, 10.005, 6.571], [3.941, 2.755, 23.436], [7.144, 4.354, 17.958], [9.906, 6.703, 14.803], [1.499, 2.754, 23.497], [6.702, 3.332, 16.24], [2.649, 4.504, 23.071], [9.149, 8.004, 21.482], [0.039, 7.868, 18.652], [0.06, 6.253, 21.972], [9.19, 9.759, 23.433], [2.242, 4.826, 16.003], [0.524, 6.232, 19.822], [8.632, 0.273, 15.369], [6.84, 5.517, 15.401], [2.931, 7.536, 18.787], [9.189, 2.758, 23.435], [6.748, 2.756, 23.49], [2.648, 1.004, 23.07], [6.429, 1.006, 21.672], [5.414, 6.251, 19.893], [7.895, 4.506, 23.064], [2.83, 6.486, 16.885], [1.499, 9.752, 23.496], [0.062, 2.756, 21.967], [9.151, 1.012, 21.479], [5.805, 7.524, 15.829], [9.341, 0.774, 19.298], [6.291, 1.332, 16.897], [0.476, 2.635, 14.183], [3.809, 7.138, 15.247], [2.648, 8.003, 23.073], [0.894, 0.4, 15.286], [8.704, 6.086, 16.162], [5.31, 6.256, 21.962], [6.424, 4.506, 21.673], [7.895, 8.005, 23.065], [5.443, 9.397, 14.978], [5.482, 1.076, 18.751], [3.901, 1.006, 21.485], [0.308, 9.808, 19.809], [6.748, 6.256, 23.488], [3.942, 9.758, 23.442], [7.604, 10.021, 16.942], [3.9, 8.01, 21.486], [4.794, 7.968, 19.067], [7.898, 1.006, 23.062], [1.177, 1.005, 21.681], [0.064, 9.754, 21.966], [9.109, 6.66, 18.045], [2.774, 3.109, 17.105], [10.389, 2.472, 19.866], [5.311, 2.756, 21.964], [9.595, 4.298, 16.34], [8.868, 1.883, 17.702], [4.788, 9.893, 19.776], [1.175, 4.506, 21.685], [1.501, 6.253, 23.503], [3.944, 6.256, 23.439], [4.936, 6.461, 17.434], [6.749, 9.757, 23.49], [5.807, 8.86, 17.5], [1.107, 7.647, 16.993], [9.146, 4.512, 21.48], [3.897, 4.51, 21.483], [9.19, 6.255, 23.444], [5.462, 2.82, 19.745], [1.177, 8.0, 21.684], [9.799, 2.068, 15.953], [5.31, 9.757, 21.967], [5.299, 4.6, 18.701], [9.397, 9.548, 17.773], [6.426, 8.007, 21.674], [9.428, 4.28, 18.812], [3.08, 4.645, 18.51], [3.017, 2.162, 14.944], [2.294, 5.4, 20.07], [7.461, 1.492, 13.382], [3.817, 6.76, 13.038], [0.978, 2.431, 17.1], [7.77, 8.106, 16.011], [6.237, 9.711, 12.506], [8.098, 2.749, 14.982], [2.423, 0.37, 19.733], [10.202, 8.948, 15.329], [4.825, 3.641, 16.947], [0.637, 4.876, 14.391], [5.113, 5.143, 12.071], [6.588, 4.965, 13.377]]}, "structure_after_r2SCAN": {"cell_angstrom": [10.5, 10.5, 29.0], "elements": "O O O O O Si Si O O O O O O O Si O O Si O O O Si Si Si Si O O Si O O O Si O Si O O O O O O O Si O O O Si O Si O O Si Si O O Si O Si O O Si Si O O O Si O Si O O Si O Si O O O O Hf Hf O Hf Hf O O O O O O O O Hf O O Hf Hf O Hf O Hf Hf O O O Hf O Hf Hf O Hf O Hf O O O O Hf O Hf Hf O Hf O Hf O Hf O O O O O O O O O O O O O O O Hf Hf Hf O O Ca O O Mg Ca Ca O O O O Ca Ca O Ca O Mg", "tags": "0001000011000001111000010111010011111001001001101011111011010011100111102112122122111112222121222111112112221121221212221112111222121122212121121111111111111111", "positions_angstrom": [[8.595, 2.858, 5.497], [7.49, 2.323, 7.807], [4.572, 2.184, 8.091], [1.83, 5.967, 12.456], [8.938, 7.068, 8.748], [7.246, 3.088, 6.398], [4.482, 1.883, 6.502], [7.182, 4.684, 6.68], [5.549, 3.349, 14.29], [2.428, 9.413, 10.79], [0.291, 10.341, 8.161], [3.583, 8.041, 6.045], [9.866, 8.601, 6.455], [5.073, 6.066, 6.609], [10.054, 2.414, 6.099], [10.179, 4.58, 11.816], [2.076, 0.85, 12.772], [4.329, 1.698, 9.581], [3.492, 3.299, 12.579], [5.875, 2.416, 5.818], [7.478, 7.368, 6.647], [3.532, 6.531, 6.649], [8.811, 2.454, 8.729], [5.025, 9.991, 13.484], [6.568, 6.095, 7.184], [8.808, 3.676, 9.736], [4.769, 0.126, 9.876], [1.596, 1.501, 14.217], [2.935, 6.519, 8.17], [3.344, 4.742, 10.202], [10.207, 0.818, 5.761], [3.209, 9.513, 6.633], [7.756, 3.5, 12.27], [10.022, 8.632, 11.877], [0.821, 9.067, 12.796], [3.579, 1.52, 18.029], [8.956, 1.13, 9.641], [2.65, 5.409, 5.835], [6.499, 6.269, 8.805], [4.974, 2.769, 10.58], [4.184, 0.282, 6.257], [2.167, 3.931, 6.376], [1.016, 5.766, 9.842], [8.343, 9.506, 8.274], [10.048, 2.59, 7.709], [7.686, 6.765, 9.807], [4.894, 1.097, 13.33], [9.527, 10.202, 9.171], [7.965, 5.692, 10.956], [0.786, 3.398, 5.673], [4.267, 4.045, 11.331], [2.212, 9.813, 12.353], [9.995, 9.516, 10.537], [2.717, 1.26, 9.596], [0.637, 5.85, 11.417], [2.064, 4.099, 8.011], [3.194, 10.176, 9.592], [3.606, 9.241, 13.024], [1.741, 9.798, 6.037], [8.674, 4.261, 11.233], [8.673, 8.107, 7.479], [3.147, 9.31, 8.235], [10.151, 7.124, 11.458], [6.376, 7.279, 13.246], [7.118, 8.365, 12.313], [3.262, 2.797, 5.972], [2.335, 5.307, 9.081], [7.212, 8.037, 10.708], [7.421, 0.26, 18.869], [4.265, 2.54, 13.794], [8.657, 8.855, 12.735], [0.245, 10.005, 6.571], [3.957, 2.814, 23.255], [7.18, 4.418, 17.854], [9.93, 6.736, 14.613], [1.516, 2.813, 23.315], [6.765, 3.346, 16.168], [2.665, 4.562, 22.89], [9.165, 8.062, 21.301], [0.089, 7.941, 18.478], [0.076, 6.312, 21.791], [9.206, 9.817, 23.251], [2.339, 4.869, 15.83], [0.545, 6.282, 19.633], [8.637, 0.35, 15.189], [6.878, 5.564, 15.283], [2.95, 7.636, 18.597], [9.205, 2.817, 23.254], [6.764, 2.814, 23.308], [2.664, 1.062, 22.889], [6.445, 1.065, 21.49], [5.432, 6.314, 19.726], [7.911, 4.564, 22.882], [2.872, 6.544, 16.72], [1.515, 9.811, 23.314], [0.078, 2.814, 21.785], [9.168, 1.07, 21.297], [5.853, 7.56, 15.684], [9.371, 0.845, 19.12], [6.31, 1.36, 16.751], [0.518, 2.67, 14.04], [3.856, 7.213, 15.097], [2.664, 8.061, 22.891], [0.917, 0.425, 15.162], [8.748, 6.149, 15.996], [5.326, 6.315, 21.781], [6.441, 4.565, 21.491], [7.912, 8.063, 22.883], [5.509, 9.484, 14.89], [5.514, 1.129, 18.612], [3.917, 1.065, 21.303], [0.332, 9.866, 19.626], [6.765, 6.315, 23.307], [3.958, 9.817, 23.261], [7.624, 10.071, 16.779], [3.916, 8.068, 21.304], [4.82, 8.024, 18.9], [7.914, 1.065, 22.881], [1.193, 1.063, 21.499], [0.08, 9.812, 21.784], [9.147, 6.757, 17.866], [2.817, 3.158, 16.974], [10.397, 2.541, 19.685], [5.327, 2.814, 21.782], [9.639, 4.358, 16.186], [8.846, 1.966, 17.527], [4.818, 9.949, 19.6], [1.191, 4.565, 21.504], [1.517, 6.312, 23.322], [3.96, 6.315, 23.258], [4.956, 6.503, 17.278], [6.765, 9.815, 23.309], [5.883, 8.88, 17.358], [1.121, 7.668, 16.805], [9.162, 4.57, 21.298], [3.913, 4.568, 21.301], [9.206, 6.314, 23.262], [5.485, 2.87, 19.594], [1.193, 8.058, 21.502], [9.825, 2.149, 15.817], [5.326, 9.815, 21.785], [5.327, 4.657, 18.565], [9.45, 9.626, 17.566], [6.442, 8.065, 21.492], [9.443, 4.423, 18.734], [3.109, 4.705, 18.355], [3.044, 2.168, 14.858], [2.312, 5.454, 19.908], [7.531, 1.444, 13.33], [3.853, 6.787, 12.925], [1.018, 2.49, 16.946], [7.819, 8.159, 15.828], [6.247, 9.757, 12.407], [8.127, 2.836, 14.837], [2.467, 0.379, 19.558], [10.203, 8.996, 15.215], [4.877, 3.68, 16.825], [0.684, 4.904, 14.299], [5.17, 5.162, 12.001], [6.616, 4.918, 13.328]]}, "run_times": ["melt and quench of 2 cells with the learned potential PET-MAD, 64 runs (160 atoms): 1,933 to 5,438 s each on 4 vCPUs (AMD EPYC, Intel Xeon).", "r²SCAN relaxation, 127 runs (160 atoms): 93 to 488 s each on 16 vCPUs (AMD EPYC, Intel Xeon).", "HSE06 single point, 4 runs (160 atoms): 426 to 916 s each on 16 vCPUs (AMD EPYC, Intel Xeon)."]}